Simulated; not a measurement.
{"formula": "CaC2O4", "space_group": "Pmna", "property": "point defect", "of": {"defect": "F on O's site", "site": ["O", "4h", 0, 0.4667, 0.182]}, "method": {"name": "r²SCAN supercell at one k-point, searched from several starting structures in PBEsol, corrected for its size, and set against HSE06's band edges", "program": "VASP 6.6.1, with our DFT code for the band edges and the permittivity, our DFT code for the search for higher spins, and pydefect 0.10.1 for the correction"}, "notes": ["The remaining notes are on the crystal's structure and ground state.", "The gap in r²SCAN is typically 20 to 30% too narrow, by our tests."], "caution": "Some of these results are doubtful; see the notes after them.", "structure": {"cell": {"a": 7.375, "b": 6.198, "c": 9.56}, "sites": [["Ca", "4h", 0, 0.0911, 0.1797], ["C", "4e", 0.3943, 0, 0], ["C", "4h", 0, 0.4335, 0.9307], ["O", "4h", 0, 0.2311, 0.9459], ["O", "4h", 0, 0.4667, 0.182], ["O", "8i", 0.1815, 0.0502, 0.3872]], "relaxed_in": "r²SCAN", "starting_structure": "a calculated one from the Materials Project"}, "values": {"host_band_gap_eV": 4.93, "stable_charges": null, "transition_levels": [{"charges": "+1/0", "above_valence_band_eV": 2.67, "below_conduction_band_eV": 2.26}, {"charges": "0/-1", "above_valence_band_eV": null, "below_conduction_band_eV": null}], "formation_energy_with_fermi_level_at_valence_band_top_eV": {"+1": -0.36, "0": 2.32, "-1": null}, "formation_energy_with_fermi_level_in_mid_gap_eV": 2.11, "growth_for_these_energies": {"favours_the_defect": "most", "chemical_potentials_from_elements_at_0_K_eV": {"F": -3.35, "O": -2.05}, "in_equilibrium_with": ["the phases into which the crystal would decompose, in its place", "elemental C", "solid CO₂ from the Materials Project", "solid CaCO₃ from the Materials Project", "solid CaF₂ from the Materials Project"]}, "unpaired_electrons": {"+1": 0, "0": 1, "-1": null}, "capture_of_a_carrier": {"charge_before": 0, "captures": "hole", "zero_phonon_line_eV": 2.67, "relaxation_energy_eV": 1.25, "mean_phonon_energy_meV": 146, "huang_rhys_factor": 8.6, "classical_barrier_to_nonradiative_capture_eV": 0.41, "emission_peak_if_radiative_eV": 1.43, "emission_width_at_300_K_eV": 1.01}}, "ground_state": {"method": "r²SCAN", "program": "our DFT code", "energy_above_hull_meV_per_atom": 70, "magnetic_order": "none"}, "notes_on_the_results": {"notes": ["Charges from +1 to −1 were calculated, in a supercell of 56 atoms whose images lie 9.6 Å apart. There, at one mean-value k-point, away from Γ, VASP relaxed eleven defect structures with PBEsol, and then, with r²SCAN, the best at each charge that the defect held. A relaxation stops, often at its first step in the second functional, once it is predicted to gain under 4 meV more in the first or 8 meV in the second, and that gain is counted. One that runs out of steps may have up to 50 meV left. The size correction (after Kumagai and Oba) uses a static permittivity of 4.1 to 4.5 by axis. Of three sites it is on the one that is lowest at a charge of +1, by 0.16 and 0.45 eV in PBEsol. Its other charges were started only there, and on another site its levels may differ. Of the six sites that O has, only three were calculated.", "Aligned by the mean electrostatic potential, HSE06's valence-band top lies 0.84 eV below r²SCAN's, and its conduction-band bottom 0.51 eV above r²SCAN's, whose gap is 3.57 eV with the supercell's settings. Unless it is said below, a deep level stays put while those edges move, so its depth changes by that edge's shift.", "At a charge of +1, it has 1 C at 1.36 Å, where O had 1 C at 1.24 Å. At a charge of 0, with one unpaired electron and 63% of the atoms' spin on one C and one O, it has 1 C at 1.42 Å, where O had 1 C at 1.24 Å. At a charge of −1, it has 1 C at 1.44 Å, where O had 1 C at 1.24 Å.", "These energies put the crystal 70 meV per atom above its competing phases of other formulas, so it is taken as level with them, which narrows the chemical potentials' range or fixes them.", "Where a closed shell's last filled and first empty orbitals lay close in energy and were at least partly localised, our DFT code relaxed it in r²SCAN both without spin and as a triplet. For the charge of −1, where they lay 0.12 eV apart, the triplet lies 0.16 eV higher than the closed shell once the spread carriers have moved with the band edges (0.36 eV lower before). So the spin at −1 is unsure in r²SCAN. No state with opposed spins and no net moment was sought.", "For the charge of −1 the higher spin is passed over only for how its spread carriers are counted. With the true, wider gap the defect might hold them otherwise than in r²SCAN, and that spin might then be the lower. So the energy at a charge of −1 turns on that, and isn't settled. That leaves the list of stable charges and the level (0/−1) unsettled.", "At a charge of 0 the defect can capture a hole from the valence-band top, which frees 2.67 eV. The atoms then move, by 1.8 amu^½ Å in mass-weighted distance, and give 1.25 eV to phonons, so the emission peaks at 1.43 eV. Of that relaxation, 0.45 eV is the correction for the cell's size, mostly for the ions' polarisation beyond it. The motion and its forces are only those within the cell. By the forces that set off that motion, the phonons' mean energy is 146 meV, and so the Huang–Rhys factor is 8.6. That makes the band 1.00 eV wide at half its height in the cold, and 1.01 eV at 300 K. The two states' parabolas cross 0.41 eV up, which is the classical barrier to capture without light. Any error in HSE06's gap passes into these energies. Stiff modes rule the phonons' mean energy, so the Huang–Rhys factor is a lower bound. The hole is taken from its band's edge, though by this method it first traps itself in this crystal, by 1.29 eV, which would lower the zero-phonon line by as much. In our tests in GaN, this method's emission peaks were 0.15 to 0.9 eV too low.", "These numbers aren't settled, and are only for information. The charges that came out stable are +1, 0 and −1. With the Fermi level at the valence-band top, the formation energy came out at 7.17 eV at a charge of −1. Counted from the valence-band top, the runs put the level (0/−1) at 4.86 eV.", "F₂ and O₂ are taken as no richer than at 1000 K and 1 bar, and all else is at 0 K. With the Fermi level less than 0.36 eV above the valence-band top its energy is below zero, so it would form until it had pushed the Fermi level back. No growth is in equilibrium with so unstable a crystal. Its own atoms' chemical potentials are on average 0.07 eV higher than those that are used, and one element's may be many times that, which would shift the formation energies, but not the levels.", "By this method, the last electron at a charge of −1 is bound hardly more deeply, if at all, than one that traps itself in the perfect crystal, which gains perhaps 1.24 eV with its self-interaction avoided. So it may belong or pass to the host, and that charge may not be stable. Only the nearest neighbours are listed, so longer bonds may be left out. HSE06 often makes so wide a gap too narrow, by a few tenths of an eV or, in the widest, by over 2 eV, so levels may lie further from one edge or both than is given, and one just inside the true gap may be missed. The edges' error also passes into the formation energies of charged states, and of those with a shallow or localised carrier.", "The remaining notes are on the crystal's structure and ground state.", "The crystal's relaxation began in space group P2/m with 28 atoms in the primitive cell, and ended within 0.03 Å of the higher symmetry of space group Pmna.", "Learned potentials relaxed some other structures of this formula and put them higher, and DFT didn't calculate them, so one may still be lower."], "on_the_method": {"known_error": "Twenty donors' levels were 0.15 eV from measured ones on average, but the seven deeper than 0.1 eV were 0.4 off and the worst 1.4; formation energies were 0.5 eV off for Schottky and Frenkel pairs, nearly all in halides, and a like calculation of neutral oxygen vacancies was 0.8 eV off."}}, "run_times": {"this_property": ["Our DFT code, r²SCAN single point (28 atoms, 24 k-points): 14 s on 4 vCPUs (AMD EPYC).", "Our DFT code, r²SCAN single point (28 atoms, 90 k-points): 12 s on 16 vCPUs (AMD EPYC).", "Our DFT code, HSE06 single point with band energies (28 atoms, 12 k-points, bands at 1 k-point): 77 s on 16 vCPUs (AMD EPYC).", "Our DFT code, r²SCAN single point with band energies (28 atoms, 54 k-points, bands at 4 k-points): 9 s on 16 vCPUs (AMD EPYC).", "Our DFT code, r²SCAN DFPT Γ-point phonons, permittivity and Born charges with their ground state (28 atoms, 24 k-points): 17 min on 16 vCPUs (AMD EPYC).", "pydefect, finite-size charge corrections, 14 runs: 2 to 3 s each on 4 vCPUs (AMD EPYC), summing to 38 s.", "Our DFT code, r²SCAN relaxation of a supercell's atoms, to compare its spins, 2 runs (56 atoms, 1 k-point): 2.9 min (4 steps) and 20 min (spin-polarised, 15 steps) on 4 vCPUs (Intel Xeon).", "Its runs, timed or not, include those on the perfect crystal, and any on an element, but not those behind its hull of competing phases."]}}